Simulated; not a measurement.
{"formula": "LaScGe", "space_group": "I4/mmm", "property": "relaxed structure and formation energy", "method": {"name": "r²SCAN", "program": "dft", "known_error": "On alloys and other crystals with few anions or none in our tests, it missed measured formation enthalpies by 0.05 eV per atom and volumes by 1.5% on average."}, "notes": ["A learned potential took the relaxation's first steps, and DFT finished it. No distortion of lower symmetry was looked for, except any that an order of spins or orbitals brings, so the crystal may be unstable against one.", "The hull is built from a list of measured and predicted phases of these elements, in the same method. Most of those were relaxed by a learned potential and then loosely by DFT, which in a few left the potential's cell as it was.", "In our tests the cohesive energies of 22 transition metals missed by 0.4 eV per atom on average, and a compound carries its elements' errors in proportion.", "The states at the Fermi level are averaged over about 0.1 eV.", "Our list of phases has no other structure of this formula, so none was compared.", "r²SCAN can give a metal moments that are too large, or that the real one lacks, and can choose the wrong order."], "values": {"formation_energy_eV_per_atom": -0.832, "energy_above_hull_meV_per_atom": 0, "cohesive_energy_eV_per_atom": 4.78, "band_gap_eV": 0.0, "states_at_fermi_level_per_eV_per_atom": 0.51, "unenhanced_sommerfeld_coefficient_mJ_per_K2_per_mol_of_atoms": 1.19, "density_g_per_cm3": 5.45, "volume_Å3_per_atom": 26.07, "magnetic_order": "ferromagnetic", "kind_of_order_is_decided_in_this_method": true, "net_moment_μB_per_formula_unit": 1.01, "dimensions_of_bonding": 3, "is_polar": false, "nearest_neighbours_Å": {"Sc–Ge": 2.92, "La–Ge": 3.24}, "neighbours": {"La": "5 Ge (4 at 3.24 and 1 at 3.35 Å), 4 Sc at 3.63 Å and 4 La at 3.91 Å", "Sc": "4 Ge at 2.92 Å, 4 Sc at 3.09 Å and 4 La at 3.63 Å", "Ge": "4 Sc at 2.92 Å and 5 La (4 at 3.24 and 1 at 3.35 Å)"}, "shortest_distances_of_other_pairs_Å": {"Ge–Ge": 3.87}, "lowest_mixture_of_other_formulas": [{"formula": "Sc5Ge3", "space_group": "P6_3/mcm", "share_of_atoms": 0.533, "formation_energy_eV_per_atom": -0.919, "structure_is_from": "the Materials Project"}, {"formula": "La4Ge3", "space_group": "I-43d", "share_of_atoms": 0.311, "formation_energy_eV_per_atom": -0.974, "structure_is_by_analogy": true}, {"formula": "La", "share_of_atoms": 0.156}], "energy_above_that_mixture_meV_per_atom": -39}, "structure": {"cell": {"a": 4.371, "c": 16.371}, "sites": [["La", "4e", 0, 0, 0.1771], ["Sc", "4c", 0, 0.5, 0], ["Ge", "4e", 0, 0, 0.3819]], "relaxed_in": "r²SCAN", "before_relaxation": {"source": "a calculated one from the Materials Project", "space_group": "I4/mmm", "cell": {"a": 4.373, "c": 16.367}, "sites": [["La", "4e", 0, 0, 0.1772], ["Sc", "4c", 0, 0.5, 0], ["Ge", "4e", 0, 0, 0.3814]]}}, "notes_on_the_results": {"notes": ["The formation energy is relative to double hcp La, hcp Sc (ferromagnetic in r²SCAN, unlike the real metal; the moments lower it by about 40 meV per atom) and diamond Ge.", "The relaxed crystal is itself among the listed phases, one from the Materials Project, and the Materials Project or the COD lists a sample in its space group."]}, "run_times": {"relaxation_and_ground_state": ["r²SCAN single point, 12 runs: from 5 s (6 atoms, 400 k-points, light settings) to 92 s (6 atoms, 400 k-points, spin-polarised, light settings) on 4 vCPUs, summing to 7.3 min.", "r²SCAN single point, 4 runs (12 atoms, spin-polarised): from 39 s (288 k-points) to 3.0 min (288 k-points, light settings) on 16 vCPUs, summing to 7.0 min.", "r²SCAN relaxation, 2 runs (spin-polarised, 5 steps): 33 s (6 atoms, 243 k-points) and 62 s (12 atoms, 144 k-points) on 16 vCPUs (AMD EPYC).", "r²SCAN single point with band energies (6 atoms, 576 k-points, bands at 157 k-points, spin-polarised): 25 s on 16 vCPUs (AMD EPYC).", "Together these used 2.9 vCPU-hours."]}}